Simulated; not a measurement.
{"formula": "WTe2", "space_group": "P6_3/mmc", "property": "point defect", "of": {"defect": "Te on W's site"}, "method": {"name": "DD-RSH-CAM supercell at one k-point, with the atoms held where r²SCAN+rVV10 left them after a search in PBEsol, and corrected for its size", "program": "VASP 6.6.1, with our DFT code for the band gap and the permittivities, our DFT code for the step to the valence-band top, our DFT code for the search for higher spins, and pydefect 0.10.1 for the correction", "known_error": "This sort of defect wasn't checked systematically, but donors' levels deeper than 0.1 eV were 0.4 eV from measured ones on average, and anion vacancies' 0.2 eV. Any check of this hybrid's levels against measurement, here or in the notes, used r²SCAN's step from the supercell's highest filled level to the valence-band top. None was repeated with the hybrid's own step, which is used here. That step is calculated in our DFT code, and is taken to be the same in VASP."}, "notes": ["Charges from +2 to −2 were calculated, in a supercell of 54 atoms whose images lie 10.6 Å apart. There, at one mean-value k-point, away from Γ, VASP relaxed 23 defect structures with PBEsol, and then, with r²SCAN+rVV10, the best at each charge that the defect held. A relaxation stops, often at its first step in the second functional, once it is predicted to gain under 4 meV more in the first or 8 meV in the second, and that gain is counted. One that runs out of steps may have up to 50 meV left. The size correction (after Kumagai and Oba) uses a static permittivity of 8.3 to 18.5 by axis.", "Only the nearest neighbours are listed, so longer bonds may be left out.", "The remaining notes are on the crystal's structure and ground state.", "A real form can lie above another if it is made at high pressure or temperature. DFT can also misrank two forms, as r²SCAN puts rutile above anatase, and hcp Co above bcc.", "Without spin–orbit coupling, a narrow gap in r²SCAN+rVV10 of a compound of Sb, Te, Hg or Tl can be too wide as well as too narrow.", "With spin–orbit coupling a gap in r²SCAN+rVV10 is usually too narrow, so it needn't be nearer the real one than the gap without."], "caution": "Some of these results are doubtful; see the notes after them.", "values": {"host_band_gap_eV": 1.2, "stable_charges": [1, 0, -1, -2], "transition_levels": [{"charges": "+1/0", "above_valence_band_eV": 0.29, "below_conduction_band_eV": 0.9}, {"charges": "0/-1", "above_valence_band_eV": 0.73, "below_conduction_band_eV": 0.47}, {"charges": "-1/-2", "above_valence_band_eV": 0.86, "below_conduction_band_eV": 0.33}]}, "structure": {"cell": {"a": 3.539, "c": 14.212}, "sites": [["W", "2c", "1/3", "2/3", 0.25], ["Te", "4f", "1/3", "2/3", 0.6234]], "relaxed_in": "r²SCAN+rVV10", "starting_structure": "a calculated one from the Materials Project"}, "ground_state": {"method": "r²SCAN+rVV10", "program": "our DFT code", "energy_above_hull_meV_per_atom": 30, "magnetic_order": "none"}, "notes_on_the_results": {"notes": ["VASP then ran DD-RSH-CAM on five of the defect's structures and on the perfect cell, with the atoms held. Those are the states that were stable in r²SCAN or might become so, and the hybrid hasn't tested any other charge. The valence-band top is the perfect cell's highest level, moved by DD-RSH-CAM's own step from its k-point to the true top, and the gap of 1.2 eV is DD-RSH-CAM's by our DFT code. These values leave out spin–orbit coupling, which narrows the ground state's gap by 0.19 eV. The step from the perfect cell's highest filled level to the valence-band top is 0.22 eV, by two DD-RSH-CAM runs in our DFT code on r²SCAN+rVV10's structures: the perfect supercell at its one k-point, and the crystal's own cell on a k-mesh. Having only one k-point shifts that level, usually downwards through the exact exchange, and counting the step from it cancels that error. DD-RSH-CAM's share of exact exchange falls from 100% at short range to 7% at long range, which is the inverse of the crystal's electronic permittivity, and is half way between at 0.4 Å. Where a band edge is made of d levels whose shell isn't full, DD-RSH-CAM's gap can be far too wide: by 1 to 3 eV in the monoxides from MnO to NiO (Liu et al., 2020, J. Phys.: Condens. Matter 32, 015502). In our tests it is 0.7 eV too wide in TiO₂, whose shell is empty, and in LiCoO₂, whose cobalt has no moment, it is 6.5 eV where HSE06 gives 4.2.", "As the Fermi level rises through the gap, the defect's charge goes from +1 to 0, then −1, then −2. (+1/0) lies 0.29 eV above the valence-band top and 0.90 eV below the conduction-band bottom. (0/−1) lies 0.73 eV above the valence-band top and 0.47 eV below the conduction-band bottom. (−1/−2) lies 0.86 eV above the valence-band top and 0.33 eV below the conduction-band bottom.", "Counting from the valence-band top, the study from r²SCAN+rVV10's energies, in HSE06's gap of 1.2 eV, has (+2/+1) at 0.10 eV; (+1/0) at 0.30 eV; (0/−1) at 0.75 eV; (−1/−2) at 0.87 eV. That puts (+2/+1) 1.15 eV, (+1/0) 0.94 eV, (0/−1) 0.49 eV and (−1/−2) 0.37 eV below HSE06's conduction-band bottom.", "At a charge of +1, with one unpaired electron and 53% of the atoms' spin on two W and one Te, it has 5 Te at 2.80 to 3.14 Å and 2 W at 2.94 to 2.97 Å, where W had 6 Te at 2.72 Å (of which 1 Te is now 3.62 Å away), and lies 0.8 Å off the site. At a charge of 0, it has 6 Te at 2.83 to 3.31 Å and 2 W at 2.98 to 3.04 Å, where W had 6 Te at 2.72 Å, and lies 0.7 Å off the site. At a charge of −1, with one unpaired electron and 59% of the atoms' spin on two W, it has 6 Te at 2.80 to 3.14 Å and 2 W at 2.87 to 2.92 Å, where W had 6 Te at 2.72 Å, and lies 0.7 Å off the site. At a charge of −2, it has 6 Te at 2.80 to 3.14 Å and 2 W at 2.83 to 2.87 Å, where W had 6 Te at 2.72 Å, and lies 0.7 Å off the site.", "Where a closed shell's last filled and first empty orbitals lay close in energy and were at least partly localised, our DFT code relaxed it in r²SCAN+rVV10 both without spin and as a triplet. For the charge of +2, where they lay 0.24 eV apart, the triplet was then relaxed in VASP too, and there it lies no higher or lower than the closed shell. So the spin at +2 is unsure in r²SCAN+rVV10. For the charge of 0, where they lay 0.34 eV apart, the triplet lies 0.09 eV higher than the closed shell. So the spin at 0 is unsure in r²SCAN+rVV10. Our DFT code then ran DD-RSH-CAM on both spins, each held at its own structure in r²SCAN+rVV10. In DD-RSH-CAM the triplet at +2 is no higher or lower than the closed shell. That is too near for DD-RSH-CAM to settle the spin. At the closed shell's structure instead, the triplet lies 0.12 eV higher than the closed shell. In DD-RSH-CAM the triplet at 0 is 0.05 eV higher than the closed shell. That is too near for DD-RSH-CAM to settle the spin. No state with opposed spins and no net moment was sought.", "In r²SCAN another spin lay about as low at a charge of +1. The hybrid wasn't run with that spin, so such a charge may be more stable than it seems here.", "The charge −1 is stable by only 0.07 eV, which is within this method's error, so it may not be stable at all.", "The remaining notes are on the crystal's structure and ground state.", "The crystal lies 30 meV per atom above another structure of this formula, one from the Materials Project in space group Pmn2_1."]}, "run_times": {"this_property": ["Our DFT code, r²SCAN DFPT permittivity and Born charges with their ground state (6 atoms, 243 k-points, further k-points of its own for the field's response): 17 s on 16 vCPUs (AMD EPYC).", "Our DFT code, RPA@r²SCAN dielectric matrix at one q-point with its ground state (6 atoms, 9 k-points, 643 empty bands, 150 eV screening cutoff): 9 s on 16 vCPUs (AMD EPYC).", "Our DFT code, DD-RSH-CAM single point (6 atoms, 128 k-points): 32 s on 16 vCPUs (AMD EPYC).", "Our DFT code, DD-RSH-CAM's screened stand-in single point with band energies (6 atoms, 128 k-points, bands at 2 k-points): 47 s on 16 vCPUs (AMD EPYC).", "Our DFT code, r²SCAN single point, 2 runs (6 atoms): 4 s (98 k-points) and 4 s (363 k-points) on 4 vCPUs (AMD EPYC 9R45).", "Our DFT code, r²SCAN single point with band energies, 4 runs (6 atoms): from 4 s (98 k-points, bands at 24 k-points) to 9 s (128 k-points, bands at 4 k-points) on 4 vCPUs, summing to 25 s.", "Our DFT code, HSE06 single point with band energies (6 atoms, 128 k-points, bands at 2 k-points): 77 s on 16 vCPUs (Intel Xeon).", "Our DFT code, r²SCAN DFPT Γ-point phonons, permittivity and Born charges with their ground state (6 atoms, 243 k-points, further k-points of its own for the field's response): 71 s on 4 vCPUs (AMD EPYC 9R45).", "pydefect, finite-size charge corrections, 30 runs: 2 to 3 s each on 4 vCPUs, summing to 65 s.", "Our DFT code, r²SCAN+rVV10 relaxation of a supercell's atoms, to compare its spins, 4 runs (54 atoms, 1 k-point): from 2.5 min (2 steps) to 9.6 min (spin-polarised, 4 steps) on 4 vCPUs (Intel Xeon), summing to 19 min.", "Our DFT code, DD-RSH-CAM single point of a supercell, to compare its spins, 5 runs (54 atoms, 1 k-point): from 5.5 min to 18 min (spin-polarised) on 4 vCPUs (Intel Xeon), summing to 65 min.", "Our DFT code, DD-RSH-CAM single point of the perfect supercell for the step to the valence-band top (54 atoms, 1 k-point): 19 s on 16 vCPUs (Intel Xeon).", "Our DFT code, DD-RSH-CAM single point with band edges for the step to the valence-band top (6 atoms, 128 k-points): 9 s on 16 vCPUs (Intel Xeon).", "Its runs, timed or not, include those on the perfect crystal, and the semilocal search for the defect's structures."]}}